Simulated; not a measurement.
{"material": "AlN with Y on 8.33% of the cation sites, with the dopants confined to every second basal plane, stress-free", "wanted": "its permittivity, stiffness and piezoelectric constants", "series": ["AlN with 4 Y on cation sites, in a cell of 48 formula units, stress-free: the dopants' arrangement changes", "AlN with 4 X on cation sites, in a cell of 48 formula units, with the dopants confined to every second basal plane, stress-free: the element X changes", "AlN with n Y on cation sites, in a cell of 48 formula units, with the dopants confined to every second basal plane, stress-free: the number n changes"], "method": "Plane-wave PAW DFT in our DFT code, at 0 K, in a neutral periodic cell of 48 formula units, Al44Y4N48, with a smooth cutoff centred at 570 eV (510 in HSE06). Structures were searched with the learned potential PET-MAD, and relaxed on the forces of r²SCAN+rVV10. The cell's a and c are relaxed, and it keeps its hexagonal shape. Values in r²SCAN, PBEsol, LDA and HSE06 are each relaxed again in that functional, on its own lattice. Gaps are between the last filled and the first empty level on four k-points that include Γ, after a search for lower electronic states. Optical permittivities and Born charges are by perturbation theory, on k-points that our DFT code refines. The ions' harmonic response, the stiffness and the Berry phases are by finite differences on the k-point (¼, ¼, ¼), and in HSE06 on those four points.", "definitions": "Permittivities are relative and at fixed strain, stiffnesses are at fixed field, and piezoelectric constants are the proper ones. All are those of one domain, with no part from moving walls, hopping defects or a change of phase. Axis 3 is c, from a cation to the anion that it bonds along c, and the tensors are averaged about it. d33f = e33/C33 and e31f = e31 − e33·C13/C33 are a clamped film's, kt² = e33²/(e33² + ε₀·ε33·C33), and the sound speed is the longitudinal one at open circuit. The effective polar frequency is that at which one vibration with all the Born charges' strength would give the ions' part of the permittivity. The shifts are means along axis 3, for a field or a strain along it, and linearity is tested only there. Coordinations are Hoppe's effective ones.", "known_errors": ["Mean errors of r²SCAN+rVV10 against measurements at room temperature, with marks that were set beforehand: undoped wurtzites' stiffness, 5% on 15 values (mark 10%); undoped wurtzites' piezoelectric constants, 17% on 6 values (mark 20%); undoped wurtzites' static permittivity, 8% on 5 values (mark 15%); AlScN's stiffness, 5% on 14 values (mark 10%) and 8% on 6 changes with doping (mark 50%); AlScN's piezoelectric constants e, 10% on 11 values (mark 20%) and 22% on 2 changes with doping (mark 50%); AlScN's piezoelectric constants d, 13% on 7 values (mark 30%); d33 in wurtzite alloys other than AlScN, 57% on 4 values (mark 30%), which misses; their gain in d33, 37% on 6 changes with doping (mark 50%); AlN alloys' coupling, 36% on 7 values (mark 30%) and 65% on 2 changes with doping (mark 50%), which misses; AlN alloys' sound speed, 6% on 5 values (mark 7%) and 20% on 3 changes with doping (mark 50%); AlN alloys' static permittivity, 19% on 8 values (mark 20%); wurtzites' optical permittivity, 12% on 11 values (mark 10%) and 37% on 5 changes with doping (mark 50%), which misses.", "For AlN and its alloys alone, the sizes were off by these amounts: static permittivity −35 to +15% (9 values); constants e −13 to +24% (14 values); constants d −22 to +28% (9 values); coupling −4 to +94% (7 values); stiffness −16 to +14% (19 values); optical permittivity −6 to −3% (3 values).", "Most alloys' measured values are films' or resonators', and laboratories differ by up to about half, so that error may not all be the method's. Strained films, GaN's piezoelectric constants and hosts other than AlN, GaN and ZnO weren't checked against measurements.", "Against denser k-meshes, in three alloys, the semilocal permittivities, stiffnesses and e33 moved by 0.2% at most, and the shears' e by under 2%.", "In 8 polar cells VASP, along our DFT code's patterns of shifts, differed on average by 12.6% in the ions' part of ε33, 1.2% in e33 and 0.3% in C33.", "In 12 nitride alloys, the standard deviation between two or three quasi-random arrangements was 0 to 8% in e33, 1 to 12% in d33f and 0 to 5% in ε33."], "phases": {"wurtzite": {"static_permittivity_33": {"r²SCAN+rVV10": 9.92, "r²SCAN": 9.95, "PBEsol": 10.63, "LDA": 10.36, "HSE06": 9.91}, "static_permittivity_11": {"r²SCAN+rVV10": 8.52, "r²SCAN": 8.55, "PBEsol": 9.04, "LDA": 8.84, "HSE06": 8.43}, "optical_permittivity_33": {"r²SCAN+rVV10": 4.59, "r²SCAN": 4.57, "PBEsol": 5.01, "LDA": 4.91, "HSE06": 4.48}, "optical_permittivity_11": {"r²SCAN+rVV10": 4.48, "r²SCAN": 4.46, "PBEsol": 4.87, "LDA": 4.79, "HSE06": 4.37}, "e33_C_per_m2": {"r²SCAN+rVV10": 1.59, "r²SCAN": 1.55, "PBEsol": 1.69, "LDA": 1.75, "HSE06": 1.63}, "e31_C_per_m2": {"r²SCAN+rVV10": -0.63, "r²SCAN": -0.6, "PBEsol": -0.66, "LDA": -0.69, "HSE06": -0.63}, "e15_C_per_m2": {"r²SCAN+rVV10": -0.37, "r²SCAN": -0.35, "PBEsol": -0.38, "LDA": -0.41, "HSE06": -0.36}, "d33_pm_per_V": {"r²SCAN+rVV10": 6.5, "r²SCAN": 6.2, "PBEsol": 7.7, "LDA": 7.7, "HSE06": 6.7}, "d31_pm_per_V": {"r²SCAN+rVV10": -2.7, "r²SCAN": -2.6, "PBEsol": -3.2, "LDA": -3.2, "HSE06": -2.8}, "d15_pm_per_V": {"r²SCAN+rVV10": -3.5, "r²SCAN": -3.3, "PBEsol": -3.9, "LDA": -4.0, "HSE06": -3.4}, "d33f_pm_per_V": {"r²SCAN+rVV10": 4.67, "r²SCAN": 4.54, "PBEsol": 5.41, "LDA": 5.36, "HSE06": 4.83}, "e31f_C_per_m2": {"r²SCAN+rVV10": -1.15, "r²SCAN": -1.1, "PBEsol": -1.27, "LDA": -1.32, "HSE06": -1.18}, "thickness_coupling_kt2_percent": {"r²SCAN+rVV10": 7.8, "r²SCAN": 7.4, "PBEsol": 8.9, "LDA": 9.3, "HSE06": 8.2}, "C33_GPa": {"r²SCAN+rVV10": 342, "r²SCAN": 341, "PBEsol": 313, "LDA": 327, "HSE06": 337}, "C11_GPa": {"r²SCAN+rVV10": 358, "r²SCAN": 357, "PBEsol": 334, "LDA": 350, "HSE06": 358}, "C12_GPa": {"r²SCAN+rVV10": 141, "r²SCAN": 138, "PBEsol": 137, "LDA": 145, "HSE06": 141}, "C13_GPa": {"r²SCAN+rVV10": 113, "r²SCAN": 110, "PBEsol": 112, "LDA": 119, "HSE06": 114}, "C44_GPa": {"r²SCAN+rVV10": 107, "r²SCAN": 107, "PBEsol": 98, "LDA": 102, "HSE06": 108}, "sound_speed_along_c_km_per_s": {"r²SCAN+rVV10": 10.27, "r²SCAN": 10.25, "PBEsol": 9.91, "LDA": 10.04, "HSE06": 10.22}, "gap_eV": {"r²SCAN+rVV10": 4.17, "r²SCAN": 4.19, "PBEsol": 3.51, "LDA": 3.72, "HSE06": 4.97}, "lattice_constants_A": {"r²SCAN+rVV10": [3.164, 5.027], "r²SCAN": [3.168, 5.035], "PBEsol": [3.172, 5.032], "LDA": [3.147, 4.992], "HSE06": [3.166, 5.021]}, "what_explains_them_in_r²SCAN+rVV10": {"c_over_a": 1.589, "mean_u": 0.3839, "least_and_most_buckling_of_a_column_A": [0.2, 0.66], "volume_per_cation_site_A3": 21.8, "density_g_per_cm3": 3.516, "by_element": {"Al": {"coordination": 4.0, "bond_A": 1.899, "bader_charge_e": 2.5, "born_charge_11_33_e": [2.56, 2.68], "shift_against_N_pm_per_MV_per_cm": 0.22, "shift_against_N_pm_per_percent_of_strain": 0.9}, "Y": {"coordination": 4.1, "bond_A": 2.195, "bader_charge_e": 1.97, "born_charge_11_33_e": [3.23, 3.35], "shift_against_N_pm_per_MV_per_cm": 0.37, "shift_against_N_pm_per_percent_of_strain": 2.17}, "N": {"coordination": 3.8, "bond_A": 1.906, "bader_charge_e": -2.45, "born_charge_11_33_e": [-2.61, -2.73]}}, "largest_shear_stress_that_the_held_shape_leaves_GPa": 0.3, "effective_polar_frequency_11_33_per_cm": [635, 578], "ions'_part_of_the_permittivity_33": {"linear": 5.33, "between fields of ±1 MV/cm": 5.32}, "with_the_ions_clamped": {"e33_C_per_m2": -0.46, "C33_GPa": 443}, "ions'_part_of_e33_C_per_m2": {"linear": 2.06, "between strains of ±0.5%": 2.06}}}}, "changes": {"from": "AlN with Y on 8.33% of the cation sites, stress-free", "the wurtzite phase's static permittivity along c": {"r²SCAN+rVV10": -0.34, "r²SCAN": -0.34, "PBEsol": -0.33, "LDA": -0.33, "HSE06": -0.33, "methods_agree_on_the_sign": "yes"}, "the wurtzite phase's e33, in C/m²": {"r²SCAN+rVV10": -0.12, "r²SCAN": -0.11, "PBEsol": -0.11, "LDA": -0.12, "HSE06": -0.11, "methods_agree_on_the_sign": "yes"}, "the wurtzite phase's d33 with its plane clamped, in pm/V": {"r²SCAN+rVV10": -0.53, "r²SCAN": -0.51, "PBEsol": -0.58, "LDA": -0.58, "HSE06": -0.52, "methods_agree_on_the_sign": "yes"}, "the wurtzite phase's thickness coupling kt², in %": {"r²SCAN+rVV10": -1.1, "r²SCAN": -1.0, "PBEsol": -1.1, "LDA": -1.2, "HSE06": -1.1, "methods_agree_on_the_sign": "yes"}, "the wurtzite phase's C33, in GPa": {"r²SCAN+rVV10": 13, "r²SCAN": 13, "PBEsol": 12, "LDA": 12, "HSE06": 12, "methods_agree_on_the_sign": "yes"}}, "r²SCAN+rVV10_structure_of_the_wurtzite_phase": {"cell_A": [[9.493, 0.0, 0.0], [0.0, 10.961, 0.0], [0.0, 0.0, 10.055]], "fractional_positions": {"Al": "0.9993 0.9952 0.9984; 0.1630 0.2555 0.9987; 0.9986 0.1648 0.2481; 0.1580 0.4141 0.2452; 0.9919 0.9985 0.5015; 0.1562 0.2538 0.4992; 0.9994 0.1663 0.7492; 0.1639 0.4173 0.7563; 0.9979 0.5004 0.0004; 0.1610 0.7438 0.9997; 0.9987 0.6646 0.2504; 0.1569 0.9119 0.2539; 0.9919 0.4980 0.4998; 0.1588 0.7490 0.4999; 0.9996 0.6644 0.7498; 0.1613 0.9132 0.7523; 0.5016 0.2640 0.9983; 0.3334 0.1769 0.2539; 0.5082 0.4157 0.2447; 0.5081 0.2557 0.4994; 0.3333 0.1765 0.7503; 0.5014 0.4193 0.7570; 0.3307 0.5006 0.0027; 0.5029 0.7394 0.0006; 0.3327 0.6728 0.2463; 0.5079 0.9117 0.2617; 0.5066 0.7473 0.5010; 0.3325 0.6664 0.7565; 0.5015 0.9102 0.7479; 0.8348 0.2568 0.9988; 0.6672 0.1673 0.2566; 0.8333 0.4162 0.2506; 0.6747 0.9988 0.5047; 0.8351 0.2499 0.4990; 0.6672 0.1750 0.7444; 0.8345 0.4164 0.7497; 0.6719 0.5011 0.9995; 0.8380 0.7442 0.9991; 0.6687 0.6649 0.2500; 0.8343 0.9144 0.2572; 0.6745 0.4981 0.5002; 0.8332 0.7468 0.4995; 0.6682 0.6646 0.7504; 0.8390 0.9117 0.7457", "Y": "0.3309 0.0027 0.9988; 0.3298 0.0025 0.4907; 0.3325 0.4973 0.4895; 0.6751 0.0040 0.9924", "N": "0.9968 0.9991 0.1885; 0.1640 0.2478 0.1872; 0.9977 0.1619 0.4392; 0.1378 0.4087 0.4300; 0.0007 0.0010 0.6896; 0.1631 0.2525 0.6901; 0.9985 0.1646 0.9408; 0.1621 0.4195 0.9462; 0.9962 0.5005 0.1886; 0.1632 0.7487 0.1886; 0.9972 0.6617 0.4406; 0.1372 0.9058 0.4374; 0.0000 0.4994 0.6905; 0.1665 0.7477 0.6908; 0.9997 0.6605 0.9394; 0.1486 0.9030 0.9374; 0.3333 0.0001 0.2300; 0.5027 0.2488 0.1878; 0.3328 0.1994 0.4388; 0.5280 0.4102 0.4294; 0.3320 0.0028 0.7188; 0.5001 0.2556 0.6878; 0.3342 0.1956 0.9351; 0.5015 0.4274 0.9468; 0.3324 0.4993 0.2004; 0.5033 0.7490 0.1903; 0.3325 0.6918 0.4331; 0.5251 0.9066 0.4471; 0.3320 0.4993 0.7111; 0.5000 0.7439 0.6900; 0.3306 0.6651 0.9472; 0.5029 0.8927 0.9304; 0.6686 0.0004 0.2118; 0.8326 0.2496 0.1908; 0.6688 0.1645 0.4469; 0.8332 0.4139 0.4403; 0.6695 0.0017 0.6994; 0.8367 0.2515 0.6881; 0.6661 0.1954 0.9296; 0.8366 0.4191 0.9393; 0.6711 0.5008 0.1878; 0.8338 0.7500 0.1916; 0.6694 0.6619 0.4404; 0.8333 0.9128 0.4464; 0.6677 0.4988 0.6916; 0.8336 0.7464 0.6885; 0.6714 0.6635 0.9404; 0.8540 0.9012 0.9306"}}, "run_times": ["one phase's search with PET-MAD, and its r²SCAN+rVV10 relaxations in our DFT code, 2 runs (96 atoms): 137 to 172 s each on 8 vCPUs (AMD EPYC).", "r²SCAN+rVV10 relaxations and responses to fields and strains, for 1 phase, in our DFT code (96 atoms): 754 s on 16 vCPUs (Intel Xeon 6975P-C).", "the phases relaxed again in r²SCAN, in our DFT code, with steps from PET-MAD (96 atoms): 34 s on 8 vCPUs (AMD EPYC).", "r²SCAN relaxations and responses to fields and strains, for 1 phase, in our DFT code (96 atoms): 303 s on 16 vCPUs (AMD EPYC 9R45).", "the phases relaxed again in PBEsol, in our DFT code, with steps from PET-MAD (96 atoms): 38 s on 8 vCPUs (AMD EPYC).", "PBEsol relaxations and responses to fields and strains, for 1 phase, in our DFT code (96 atoms): 352 s on 16 vCPUs (Intel Xeon 6975P-C).", "the phases relaxed again in LDA, in our DFT code, with steps from PET-MAD (96 atoms): 74 s on 8 vCPUs (Intel Xeon).", "LDA relaxations and responses to fields and strains, for 1 phase, in our DFT code (96 atoms): 275 s on 16 vCPUs (Intel Xeon).", "HSE06 relaxations and responses to fields and strains, for 1 phase, in our DFT code (96 atoms): 108 s on one H100."]}